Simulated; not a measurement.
{"series": "A vacancy of O, in a stack of amorphous HfO₂ between W(110) electrodes with 6.2 more O per nm², by its depth", "what_changes": "its depth", "about": "These values are gathered from the members' own records, and the series may have further members that aren't given here. A pair of members is compared in the methods that have both. The methods disagree on it if two put it in opposite orders, each by more than any stated margin, and it's otherwise too close to tell if one is within that margin. Signs are counted likewise. A percentage is null where the mean size is within the margin. Agreement between methods doesn't show that they're right.", "quantities": [{"quantity": "the formation energy at the electrode's Fermi level, with atoms from their elements, in eV"}, {"quantity": "the shift of the electron barrier at the nearer interface, in eV", "methods_and_checks": ["Plane-wave PAW DFT, with waves that fade out about a cutoff of 510 eV and end at 561, a shifted 2×2×1 k-mesh and 0.2 eV of Gaussian smearing, extrapolated to none. The meta-GGA r²SCAN relaxed all the atoms, and so did the screened hybrid HSE06 for a defect that was put over 3.5 Å into the oxide. The other values, with the meta-GGA LAK's and the GGA PBEsol's, are single points on r²SCAN's structures. Each functional's last run had a search for lower electronic states, and a free spin unless a note says otherwise. A hybrid gives the oxide the widest gap of these, and is the least suited to the metal. Against 10 measured barriers for electrons, in stacks with stoichiometric interfaces, HSE06 was 1.34 eV off on average (42% of their size), mostly too low. That failed our check, as it did no better between like cases than predicting no change. Against 8 measured barriers for electrons, in stacks with oxidised interfaces, HSE06 was 0.80 eV off on average (25% of their size), mostly too low. That failed our check, as it did no better between like cases than predicting no change. A defect's shift of the barrier had the measured sign in 9 of 9 cases in HSE06, as a median over sites, though 7 of those medians were under 0.1 eV. No formation energy or size of a shift was checked. The members also differ in their sites' own bonding. The cell is neutral, so any charge on the defect comes from the electrodes, whose Fermi level sets it. Every value is for this cell's 8.8 × 10¹³ defects per cm², with no correction to a lone defect. Inside the oxide that density favours smaller charges, lowers a positive defect's levels and raises a negative one's. No value has vibrations or temperature. "], "members": [{"member": "1.5 Å from the electrode's outer plane at interface 1, where O97 had two W and one Hf", "HSE06": -0.03, "LAK": -0.02, "r²SCAN": -0.02, "PBEsol": -0.01}, {"member": "4.0 Å from the electrode's outer plane at interface 1, in the amorphous HfO₂, where O112 had four Hf", "note": "The functionals give it different charges, as the electrode's gain shows, and so different shifts. It's only metastable here: a relaxation in which the vacancy hopped or its surroundings rebonded gave a lower formation energy, of about 4.31 eV in HSE06. In r²SCAN the bonding also changed over 5 Å from the defect (7 bonds), which is particular to this model, and the bands' shifts include that dipole. Atoms there moved by up to 1.1 Å, so in another cell the energy could differ by half an eV or more. The barrier's shift is this form's, and not the defect's in general. In r²SCAN another form, in which no atom has left its site, is 0.34 eV higher, and at this cell's density shifts it by +0.02 eV instead of −0.14.", "HSE06": -0.01, "LAK": -0.14, "r²SCAN": -0.14}, {"member": "3.6 Å from the electrode's outer plane at interface 2, in the amorphous HfO₂, where O154 had four Hf", "HSE06": 0.01, "LAK": 0.04, "r²SCAN": 0.04}, {"member": "1.4 Å from the electrode's outer plane at interface 2, where O181 had three W and one Hf", "HSE06": 0.12, "LAK": 0.11, "r²SCAN": 0.1, "PBEsol": 0.09}], "agreement": {"margin": 0.02, "all methods": {"on_each_member's_sign": {"agree": 1, "disagree": 0, "too_close_to_tell": 3}, "on_each_pair's_order": {"agree": 4, "disagree": 0, "too_close_to_tell": 2}}, "LAK against HSE06": {"on_each_member's_sign": {"agree": 1, "disagree": 0, "too_close_to_tell": 3}, "on_each_pair's_order": {"agree": 4, "disagree": 0, "too_close_to_tell": 2}, "mean_difference": -0.025, "mean_absolute_difference_as_percent_of_the_mean_size": 105.9, "mean_absolute_difference_in_changes_between_members_as_percent_of_their_mean_size": 106.4}, "r²SCAN against HSE06": {"on_each_member's_sign": {"agree": 1, "disagree": 0, "too_close_to_tell": 3}, "on_each_pair's_order": {"agree": 4, "disagree": 0, "too_close_to_tell": 2}, "mean_difference": -0.0275, "mean_absolute_difference_as_percent_of_the_mean_size": 111.8, "mean_absolute_difference_in_changes_between_members_as_percent_of_their_mean_size": 108.5}, "PBEsol against HSE06": {"on_each_member's_sign": {"agree": 1, "disagree": 0, "too_close_to_tell": 1}, "on_each_pair's_order": {"agree": 1, "disagree": 0}, "mean_difference": -0.005, "mean_absolute_difference_as_percent_of_the_mean_size": 33.3, "mean_absolute_difference_in_changes_between_members_as_percent_of_their_mean_size": 33.3}}}]}